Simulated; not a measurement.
{"formula": "V2O5", "space_group": "Pbam", "property": "orbital make-up of the electronic states", "method": {"name": "r²SCAN, with Löwdin's projections of the states", "program": "our DFT code", "known_error": "In our tests on 61 crystals, our DFT code and VASP agreed within 0.05 eV on a centre and 1 point on a share nine times in ten, but another choice of orbitals often changes a share by 10 to 60% of itself, and typically moves a centre by 0.1 eV, or by 0.3 for an early metal's d and 0.7 for a metal's p."}, "notes": ["Our DFT code projects the states on free atoms' orbitals, made orthogonal by Löwdin's method, and our own script averages over energy, so counts and shares are approximate.", "A shell's centre is the mean energy of the middle 80% of its filled states, over all its element's atoms, and its marks are the means around their 10% and 90% points. Its count includes its share of the bonds, so a formally empty shell has one too.", "What a shell has below the lowest energy that is counted, as in the 2s bands of N, O and F, is left out, so its count can be short.", "Energies are from the valence-band top, and states are counted down to −12 eV. A shell may have gaps between its marks, so its centre is a mean and needn't be a level. Weight in a distant band can pull a mark far out, and the centre too.", "The shares of the highest filled and the lowest empty state are means over any states that are degenerate with them. Those within 0.3 eV can differ, since a flatter band nearby can outweigh that state.", "The rest of the states lies in shells that aren't named, such as most elements' outer s, or in no orbital, as between the atoms. Most metals' empty p shells aren't projected on, so their neighbours' counts and shares take in part of that weight.", "The remaining notes are on the crystal's structure and ground state.", "The gap in r²SCAN is typically 20 to 30% too narrow, by our tests."], "caution": "The crystal's structure or ground state is in some doubt; see the notes after the results.", "structure": {"cell": {"a": 4.874, "b": 12.17, "c": 3.222}, "sites": [["V", "4g", 0.1266, 0.1363, 0], ["O", "2a", 0, 0, 0], ["O", "4g", 0.1522, 0.7922, 0], ["O", "4h", 0.2153, 0.6284, 0.5]], "relaxed_in": "r²SCAN", "starting_structure": "a calculated one from the Alexandria database"}, "values": {"filled_shells": {"V 3d": {"electrons_per_atom": 2.9, "centre_eV": -3.56, "lower_mark_eV": -4.7, "upper_mark_eV": -1.7}, "O 2p": {"electrons_per_atom": 4.7, "centre_eV": -2.57, "lower_mark_eV": -4.5, "upper_mark_eV": -0.6}}, "shares_within_0.3_eV_of_the_valence_band_top_percent": {"O 2p": 95, "V 3d": 4, "the rest": 1}, "shares_within_0.3_eV_of_the_conduction_band_bottom_percent": {"V 3d": 91, "O 2p": 8}, "shares_of_the_highest_filled_state_percent": {"O 2p": 97, "V 3d": 3, "the rest": 1}, "shares_of_the_lowest_empty_state_percent": {"V 3d": 97, "O 2p": 2}}, "ground_state": {"method": "r²SCAN", "program": "our DFT code", "energy_above_hull_meV_per_atom": 62, "magnetic_order": "none"}, "notes_on_the_results": {"notes": ["The remaining notes are on the crystal's structure and ground state.", "The crystal lies 62 meV per atom above another structure of this formula, one from our own calculations in space group P4/n.", "Another structure of this formula, a measured one (COD 2020756) in space group Pmmn, lies 50 meV per atom below the crystal."]}, "run_times": {"this_property": ["Our DFT code, r²SCAN single point with density of states (14 atoms, 120 k-points, 1,020-point k-mesh for the density of states): 16 s on 16 vCPUs (AMD EPYC)."]}}